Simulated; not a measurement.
{"formula": "Nb2Se9", "space_group": "P-1", "property": "point defect", "of": {"defect": "F on Se's site", "site": ["Se", "2i", 0.2303, 0.4265, 0.0884]}, "method": {"name": "HSE06 supercell at one k-point, with the atoms held where r²SCAN+rVV10 left them after a search in PBEsol, and corrected for its size", "program": "VASP 6.6.1, with our DFT code for the band gap and the permittivities, and pydefect 0.10.1 for the correction", "known_error": "Twenty donors' levels were 0.13 eV from measured ones on average, but the eight deeper than 0.1 eV were 0.3 off and the worst 1.2."}, "notes": ["Only the nearest neighbours are listed, so longer bonds may be left out."], "caution": "The crystal's structure or ground state is in some doubt; see the notes after the results.", "structure": {"cell": {"a": 8.213, "b": 8.351, "c": 8.464, "alpha": 98.83, "beta": 94.66, "gamma": 91.96}, "sites": [["Nb", "2i", 0.0838, 0.1375, 0.1023], ["Nb", "2i", 0.4109, 0.4022, 0.3626], ["Se", "2i", 0.0515, 0.5936, 0.7793], ["Se", "2i", 0.0759, 0.8405, 0.1747], ["Se", "2i", 0.1089, 0.2878, 0.4146], ["Se", "2i", 0.1666, 0.0258, 0.8104], ["Se", "2i", 0.2303, 0.4265, 0.0884], ["Se", "2i", 0.311, 0.6824, 0.5046], ["Se", "2i", 0.4046, 0.0954, 0.1913], ["Se", "2i", 0.4646, 0.3039, 0.6445], ["Se", "2i", 0.4734, 0.6889, 0.917]], "relaxed_in": "r²SCAN+rVV10", "starting_structure": "a calculated one from the Materials Project"}, "values": {"host_band_gap_eV": 1.48, "stable_charges": [0, -1], "transition_levels": [{"charges": "0/-1", "above_valence_band_eV": 0.59, "below_conduction_band_eV": 0.89}]}, "ground_state": {"method": "r²SCAN+rVV10", "program": "our DFT code", "energy_above_hull_meV_per_atom": 0, "magnetic_order": "none"}, "notes_on_the_results": {"notes": ["Charges from +1 to −1 were calculated, in a supercell of 66 atoms whose images lie 11.9 Å apart. There, at one mean-value k-point, away from Γ, VASP relaxed ten defect structures with PBEsol, and then, with r²SCAN+rVV10, the best at each charge that the defect held. A relaxation stops, often at its first step in the second functional, once it is predicted to gain under 4 meV more in the first or 8 meV in the second, and that gain is counted. One that runs out of steps may have up to 50 meV left. The size correction (after Kumagai and Oba) uses a static permittivity of 7 to 22 by axis. Of three sites it is on the one that is lowest at a charge of +1, by 0.50 and 0.68 eV in PBEsol. Its other charges were started only there, and on another site its levels may differ. Of the nine sites that Se has, only three were calculated.", "VASP then ran HSE06 on three of the defect's structures and on the perfect cell, with the atoms held. Those are the states that were stable in r²SCAN or might become so, and the hybrid hasn't tested any other charge. The valence-band top is the perfect cell's highest level, moved by r²SCAN's step from its k-point to the true top, and the gap of 1.5 eV is HSE06's by our DFT code.", "As the Fermi level rises through the gap, the defect's charge goes from 0 to −1. (0/−1) lies 0.59 eV above the valence-band top and 0.89 eV below the conduction-band bottom. No positive state was found to be stable in the gap (though the crossing (+1/0) lies only 0.13 eV inside the valence band).", "Counting from the valence-band top, the study from r²SCAN+rVV10's energies, in the same gap, has (0/−1) at 0.60 eV.", "At a charge of 0, with one unpaired electron and 86% of the atoms' spin on two Nb, it has 2 Nb at 2.18 to 2.23 Å and 1 Se at 2.86 Å, where Se had 2 Se at 2.66 Å and 2 Nb at 2.69 Å (of which 1 Se is now 2.91 Å away), and lies 0.6 Å off the site. At a charge of −1, it has 2 Nb at 2.22 Å and 1 Se at 2.85 Å, where Se had 2 Se at 2.66 Å and 2 Nb at 2.69 Å (of which 1 Se is now 2.90 Å away), and lies 0.6 Å off the site.", "The remaining notes are on the crystal's structure and ground state.", "At its size, the gap in r²SCAN+rVV10 is typically 20 to 40% too narrow, by our tests, and can be under half the real one."]}, "run_times": {"this_property": ["Our DFT code, r²SCAN single point, 2 runs (22 atoms): 9 s (3×3×3 k-mesh) and 18 s (80 k-points) on 16 vCPUs (AMD EPYC).", "Our DFT code, r²SCAN single point with band energies, 4 runs (22 atoms): from 10 s (36 k-points, bands at 4 k-points) to 52 s (48 k-points, bands at 151 k-points) on 16 vCPUs (AMD EPYC), summing to 1.9 min.", "Our DFT code, HSE06 single point with band energies (22 atoms, 24 k-points, bands at 3 k-points): 6.0 min on 32 vCPUs (AMD EPYC).", "Our DFT code, r²SCAN DFPT Γ-point phonons, permittivity and Born charges with their ground state (22 atoms, 48 k-points, further k-points of its own for the field's response): 6.9 min on 16 vCPUs (AMD EPYC).", "pydefect, finite-size charge corrections, 12 runs: 2 to 3 s each on 4 vCPUs (AMD EPYC), summing to 26 s.", "Its runs, timed or not, include those on the perfect crystal, and the semilocal search for the defect's structures."]}}